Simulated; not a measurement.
{"formula": "Fe7Ge4", "space_group": "P-6m2", "property": "Bader charges", "method": {"name": "r²SCAN, with Bader's analysis of the density", "program": "our DFT code", "known_error": "In our tests on over 100 crystals, our DFT code's and VASP's mean charges of an element differed by 0.01 e in the median, and by about 0.3 e at most, in perchlorates, where our DFT code's match a calculation with all the electrons."}, "notes": ["Sites are numbered by element in the order of the structure's list, and are given only where an element's atoms differ by 0.05 e or more.", "A Bader charge is not an oxidation state: in a salt it's usually smaller, and in an alloy it also counts how the atoms share the space.", "Our own script averages the atoms' charges, and gives any maximum of the density on a bond between two like atoms of a non-metal or metalloid to those atoms.", "Electrons between the atoms, as in an electride, count as an atom's unless the density has a maximum there.", "The remaining notes are on the crystal's structure and ground state.", "r²SCAN puts the magnetic metals Cr, Fe and Co too low in energy beside many of their compounds, so one that has been made can seem unstable, most of all where that element is among its competing phases.", "r²SCAN can give a metal moments that are too large, or that the real one lacks, and can choose the wrong order."], "caution": "The crystal's structure or ground state is in some doubt; see the notes after the results.", "values": {"mean_charges_e": {"Fe": 0.18, "Ge": -0.31}, "charges_of_unlike_sites_e": {"Fe1": 0.0, "Fe2": 0.29, "Fe3": 0.31, "Fe4": 0.01, "Ge1": -0.37, "Ge2": -0.3, "Ge3": -0.28}, "mean_basin_volumes_Å3": {"Fe": 11.4, "Ge": 16.0}}, "structure": {"cell": {"a": 4.08, "c": 10.004}, "sites": [["Fe", "1a", 0, 0, 0], ["Fe", "2h", "1/3", "2/3", 0.1243], ["Fe", "2h", "1/3", "2/3", 0.3719], ["Fe", "2i", "2/3", "1/3", 0.2634], ["Ge", "1e", "2/3", "1/3", 0], ["Ge", "1f", "2/3", "1/3", 0.5], ["Ge", "2g", 0, 0, 0.2519]], "relaxed_in": "r²SCAN", "starting_structure": "a calculated one from the Alexandria database"}, "ground_state": {"method": "r²SCAN", "program": "our DFT code", "energy_above_hull_meV_per_atom": 108, "magnetic_order": "ferromagnetic"}, "notes_on_the_results": {"notes": ["The remaining notes are on the crystal's structure and ground state.", "Another structure of this formula, one from the Materials Project in space group P6_3/mmc, lies 15 meV per atom below the crystal."]}, "run_times": {"this_property": ["Our DFT code, r²SCAN single point with Bader charges (11 atoms, 720 k-points, spin-polarised): 1.8 min on 4 vCPUs (AMD EPYC)."]}}